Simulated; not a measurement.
{"title": "GeH₄(g) → GeH₃* + H*, at two bonded surface atoms (bare Si and bare C) on otherwise H-covered 4H-SiC(11-20)", "sort": "dissociative adsorption", "process": "epitaxy on 4H-SiC from the vapour, or its doping, pretreatment or contamination", "equation": "GeH₄(g) → GeH₃* + H*", "surface": "H-covered 4H-SiC(11-20): the unreconstructed a-plane. Each dangling bond bears H, except at the reacting site. The site is two bonded surface atoms (Si and C), which are bare. What it costs to uncover a site isn't counted. In the equation, * marks a group on the surface.", "molecules": ["germane"], "series": [{"series": "dissociative adsorption, as the reaction changes (crystal: 4H-SiC; face: (11-20); cover of the other sites: H; at two bonded surface atoms (bare Si and bare C))", "what_changes": "the reaction", "here": "GeH₄(g) → GeH₃* + H*"}, {"series": "dissociative adsorption, as the face changes (reaction: GeH₄(g) → GeH₃* + H*; crystal: 4H-SiC; cover of the other sites: H)", "what_changes": "the face", "here": "(11-20), at two bonded surface atoms (bare Si and bare C)"}], "method": {"slab": "The slab has 5 atomic layers, and was built at the bulk's r²SCAN+rVV10 lattice constants. Its lowest layer is held, as is the underside's ending of H. The top's reconstruction and cover were chosen, and weren't tested against others. For this record DFT relaxed all but the 32 held atoms of the slab's 110 (Si₄₀C₄₀H₃₀), in a periodic cell of 10.65 by 10.07 Å at 90° (1.07 nm²) that is 22.5 Å high. Any DFT that went into making the slab beforehand, as for its lattice constants, was done in our DFT code, another plane-wave PAW code.", "dft": "Plane-wave PAW DFT in VASP 6.6.1, with a cutoff of 500 eV, a 2×2 mesh of k-points shifted from Γ by 0.5 and 0.5 of a step, Gaussian smearing of 0.02 eV and a dipole correction. Each gas is one molecule in a box, at the same cutoff. The PAW datasets are VASP's C_GW_new, Ge_d, H_GW and Si, whose projectors are applied in real space on slabs. Structures were converged on r²SCAN+rVV10's own forces, to 0.03 eV/Å unless a doubt says otherwise, by our optimiser, in which a learned potential only chooses the next point. Each energy is then a single point from a fresh start, with its total moment held at a whole number. Where a closed shell on a slab had orbitals that polarise easily, or a narrow gap, a start with opposed moments was tried too, and a triplet if that won, if the gap was narrow or, in r²SCAN+rVV10, if one atom had filled and empty levels close together. A molecule with a small gap was tried at other total moments. Other methods began from r²SCAN+rVV10's moments, and on a slab kept an open shell's total. The lowest state is given, and that search can miss a lower one. The values in HSE06-D3(BJ), rev-vdW-DF2 and RPBE are such single points on r²SCAN+rVV10's structures, and not those methods' own minima or saddles. RPBE has no dispersion term, so can put a state that dispersion binds, as it does a large adsorbed molecule, far too high. Short launches in RPBE start each run, seed its spins, and print the charges of r²SCAN+rVV10's orbitals, which they then hold still. Their energies and forces, of which VASP can warn, aren't used.", "search": "Paths were searched with the potential PET-MAD (PET-MAD-S 1.6, learned from r²SCAN without spin), with D3(BJ) added. From 2 choices of reacting atoms it relaxed 95 poses with the bonds half made, tried to climb from 6 of them to saddles, and drove the bonds from 10 other starts, and found 12 paths, repeats included. The choices were of these sorts: GeH₃ goes to the Si atom and H to the C atom; GeH₃ goes to the C atom and H to the Si atom. 3 of the lowest paths were then tried in DFT. The record gives one that runs downhill from the gas if there is one, and otherwise the lowest, preferring those without side reactions. Each saddle has a negative curvature in DFT, and was followed down on both sides. A lower path, or another reaction altogether, may exist. Any barrier between the gas and the path's start wasn't searched for in DFT.", "clusters": "A value “on a cluster” is the slab's in HSE06-D3(BJ), plus the named method's less HSE06-D3(BJ)'s on C8H26GeSi7, which is cut from each structure around the reacting atoms, with H on its 19 cut bonds. A gas is its own cluster. Those runs are PySCF's, all-electron and scalar-relativistic (X2C), with density fitting and no counterpoise correction. The functionals are in x2c-TZVPPall with added diffuse functions, and the VV10 and rVV10 terms are evaluated on densities that were converged without them. Whatever the cluster leaves out, such as most of a molecule's binding by dispersion, stays the hybrid's. As a test of the cut, the change from r²SCAN+rVV10 to HSE06-D3(BJ) in the barrier differs by 0.00 eV between cluster and slab, or 1% of that value. In six other cases, ωB97M-V's values on a cluster lay a mean 0.07 eV (6%) from its values on the whole slab in our DFT code, mostly binding more, and 0.19 eV (25%) for one adsorption.", "zero_point_terms": "They are harmonic, from the vibrations of 16 atoms at and around the reacting bonds, with all the others held. Each is for r²SCAN+rVV10's own states, and needn't suit a method whose value is between others. DFT's are from central differences of 0.03 Å, which soften the turning of an X–H, so that a free H₂'s or HF's reads up to about 200i cm⁻¹. "}, "known_errors": ["This sort of step missed our check against measurements. Against 3 measured activation energies of hydrides' and HCl's sticking on Si(001) and Ge(001), with zero-point terms added and the lowest of our mechanisms for each, r²SCAN+rVV10 was off by 0.33 eV on average (98% of their mean size), and too low in each. On the same structures the error was 0.26 eV (77%) in HSE06-D3(BJ), 0.21 eV (62%) in rev-vdW-DF2, 0.19 eV (57%) in RPBE. An apparent activation energy of sticking is only a rough measure of the saddle's energy from the gas. These checks, and any counts of repeated searches, are from calculations in our DFT code, another code. On our DFT code's structures for 81 cases, VASP's barriers and energies differed from that code's by a mean 0.016 eV in r²SCAN+rVV10 (1.4% of their mean size), by 0.009 eV or less in HSE06-D3(BJ) and RPBE (under 1%), and by 0.031 eV in rev-vdW-DF2 (3%). In the 38 quickest of 64 cases that were repeated whole, r²SCAN+rVV10's values differed by a median 0.013 eV (1%). But three of those searches ended with another path or site, and had values up to fourfold, or 1.5 eV, apart.", "In 94 random steps of this kind, a second search with two to four times the tries found a path more than 0.1 eV lower, or one with no barrier, in 6, where barriers averaged 1.0 eV. Six slower ones hadn't ended, and neither search can find a mechanism that wasn't among its routes.", "In our DFT code, a finer k-mesh moved barriers and reaction energies by under 0.01 eV on average (under 1%), and by 0.17 eV at most.", "Energies are electronic ones, extrapolated to no smearing, with no zero-point, thermal or entropy terms and no spin–orbit coupling. They hold for this slab and coverage, and the slab's size wasn't varied for this case."], "reacting_bonds": {"site_and_mechanism": "GeH₃ goes to the C atom and H to the Si atom", "bonds_to_form": ["Ge111–C8", "H112–Si9"], "bonds_to_break": ["Ge111–H112"]}, "outcome": "One saddle was found on the path.", "values": [{"quantity": "barrier", "definition": "The energy of the saddle less that of the path's start.", "eV": {"r²SCAN+rVV10": 0.27, "HSE06-D3(BJ)": 0.22, "rev-vdW-DF2": 0.27, "RPBE": 0.34, "ωB97M-V on a cluster": 0.28}, "agreement": "The slab's 3 methods with dispersion span 0.05 eV, or 19% of r²SCAN+rVV10's value.", "zero_point_term_to_add_eV": {"r²SCAN+rVV10": 0.01}}, {"quantity": "saddle's energy from the gas", "definition": "The energy of the saddle less that of the reactants apart. It's negative where the saddle lies below the gas's level.", "eV": {"r²SCAN+rVV10": -0.15, "HSE06-D3(BJ)": -0.32, "rev-vdW-DF2": -0.1, "RPBE": 0.47, "ωB97M-V on a cluster": -0.16}, "agreement": "The slab's 3 methods with dispersion agree on the sign, and span 0.22 eV, or 147% of r²SCAN+rVV10's value. RPBE, without dispersion, has the opposite sign to r²SCAN+rVV10.", "zero_point_term_to_add_eV": {"r²SCAN+rVV10": 0.04}}, {"quantity": "reverse barrier", "definition": "The energy of the saddle less that of the path's end.", "eV": {"r²SCAN+rVV10": 2.39, "HSE06-D3(BJ)": 2.45, "rev-vdW-DF2": 2.26, "RPBE": 2.06, "ωB97M-V on a cluster": 2.56}, "agreement": "The slab's 3 methods with dispersion span 0.19 eV, or 8% of r²SCAN+rVV10's value.", "zero_point_term_to_add_eV": {"r²SCAN+rVV10": -0.09}}, {"quantity": "largest rise", "definition": "Each method's own largest rise from one state to a later one, between the reactants and the products, among the states that it calculated. In r²SCAN+rVV10 it's from the path's start to the saddle.", "eV": {"r²SCAN+rVV10": 0.27, "HSE06-D3(BJ)": 0.22, "rev-vdW-DF2": 0.27, "RPBE": 0.47, "ωB97M-V on a cluster": 0.28}, "agreement": "The slab's 3 methods with dispersion span 0.05 eV, or 19% of r²SCAN+rVV10's value.", "zero_point_term_to_add_eV": {"r²SCAN+rVV10": 0.01}}, {"quantity": "adsorption energy", "definition": "The energy of the path's start less that of the reactants apart. It's negative where the gas binds, before it reacts. Only places near the reacting sites were searched.", "eV": {"r²SCAN+rVV10": -0.42, "HSE06-D3(BJ)": -0.54, "rev-vdW-DF2": -0.38, "RPBE": 0.13, "ωB97M-V on a cluster": -0.44}, "agreement": "The slab's 3 methods with dispersion agree on the sign, and span 0.16 eV, or 38% of r²SCAN+rVV10's value. RPBE, without dispersion, has the opposite sign to r²SCAN+rVV10.", "zero_point_term_to_add_eV": {"r²SCAN+rVV10": 0.03}}, {"quantity": "reaction energy", "definition": "The energy of the path's end less that of the reactants apart. It's negative where the step releases energy. The product is the minimum in which this path ends, and may not be the lowest.", "eV": {"r²SCAN+rVV10": -2.54, "HSE06-D3(BJ)": -2.77, "rev-vdW-DF2": -2.37, "RPBE": -1.59, "ωB97M-V on a cluster": -2.72}, "agreement": "The slab's 3 methods with dispersion agree on the sign, and span 0.40 eV, or 16% of r²SCAN+rVV10's value. RPBE, without dispersion, has the same sign as r²SCAN+rVV10.", "zero_point_term_to_add_eV": {"r²SCAN+rVV10": 0.13}}, {"quantity": "reaction energy to the lowest product found", "definition": "The same equation's energy, to the lowest product of a separate search over sites and conformers, which a learned potential proposed and DFT relaxed. No path to that product was calculated. This case's series take this value. Its route or site, before it relaxed: GeH₃ goes to the Si atom and H to the C atom. In it C8 is bonded to H112, Si6, Si9 and Si26; Si9 is bonded to C8, C11, C23 and Ge111; Ge111 is bonded to H113, H115, H114 and Si9; H112 is bonded to C8.", "eV": {"r²SCAN+rVV10": -3.08, "HSE06-D3(BJ)": -3.29, "rev-vdW-DF2": -2.92, "RPBE": -2.26}, "agreement": "The slab's 3 methods with dispersion agree on the sign, and span 0.37 eV, or 12% of r²SCAN+rVV10's value. RPBE, without dispersion, has the same sign as r²SCAN+rVV10."}], "rate_constants": {"about": "log₁₀ of rates in s⁻¹ over one saddle at one site, by harmonic transition-state theory. Each takes its method's energies, and r²SCAN+rVV10's quantum vibrations of the atoms that the zero-point terms cover, with those under 50 cm⁻¹ raised to that. The spread is that of the methods with dispersion. It isn't the whole error, since tunnelling, other paths, anharmonic motion and the other atoms' entropy are left out. None is given where a barrier is too low for the theory, or from a molecule that the method binds by under 3kT. They haven't been checked against measurements, and aren't rates of growth or etching.", "tables": [{"of": "From the gas over the saddle. It's for a free site and an ideal gas at 1 Torr, and holds while adsorbed molecules mostly desorb again. None is given where they would mostly fill the site.", "rates": [{"celsius": 1100, "log10_per_second": {"r²SCAN+rVV10": 3.0, "HSE06-D3(BJ)": 3.6, "rev-vdW-DF2": 2.8, "RPBE": 0.7, "ωB97M-V on a cluster": 3.0}, "spread_in_decades": 0.8}, {"celsius": 1350, "log10_per_second": {"r²SCAN+rVV10": 3.0, "HSE06-D3(BJ)": 3.6, "rev-vdW-DF2": 2.9, "RPBE": 1.1, "ωB97M-V on a cluster": 3.1}, "spread_in_decades": 0.7}, {"celsius": 1600, "log10_per_second": {"r²SCAN+rVV10": 3.1, "HSE06-D3(BJ)": 3.5, "rev-vdW-DF2": 3.0, "RPBE": 1.4, "ωB97M-V on a cluster": 3.1}, "spread_in_decades": 0.5}]}, {"of": "From the path's start over the saddle. The molecule can desorb instead, so this doesn't rank gases by how readily they react.", "rates": [{"celsius": 1100, "log10_per_second": {"r²SCAN+rVV10": 10.4, "HSE06-D3(BJ)": 10.6, "rev-vdW-DF2": null, "RPBE": null, "ωB97M-V on a cluster": 10.4}}, {"celsius": 1350, "log10_per_second": {"r²SCAN+rVV10": null, "HSE06-D3(BJ)": 10.7, "rev-vdW-DF2": null, "RPBE": null, "ωB97M-V on a cluster": null}}, {"celsius": 1600, "log10_per_second": {"r²SCAN+rVV10": null, "HSE06-D3(BJ)": 10.8, "rev-vdW-DF2": null, "RPBE": null, "ωB97M-V on a cluster": null}}]}, {"of": "Backwards from the path's end over the saddle.", "rates": [{"celsius": 1100, "log10_per_second": {"r²SCAN+rVV10": 5.2, "HSE06-D3(BJ)": 5.0, "rev-vdW-DF2": 5.6, "RPBE": 6.4, "ωB97M-V on a cluster": 4.6}, "spread_in_decades": 1.0}, {"celsius": 1350, "log10_per_second": {"r²SCAN+rVV10": 6.5, "HSE06-D3(BJ)": 6.3, "rev-vdW-DF2": 6.9, "RPBE": 7.5, "ωB97M-V on a cluster": 6.0}, "spread_in_decades": 0.9}, {"celsius": 1600, "log10_per_second": {"r²SCAN+rVV10": 7.5, "HSE06-D3(BJ)": 7.3, "rev-vdW-DF2": 7.8, "RPBE": 8.4, "ωB97M-V on a cluster": 7.1}, "spread_in_decades": 0.7}]}]}, "notes": ["HSE06-D3(BJ)'s exact exchange is on VASP's coarser grid (PRECFOCK = Fast). "], "states": {"about": "All of these are r²SCAN+rVV10's, unless a key names another method. An atom's number is its place in the cell, and a bonded neighbour is any atom within about 1.3 times the sum of the covalent radii, which at a saddle can be a mere contact. Energies count from the surface before the step, with any arriving gas far away. An imaginary wavenumber is from DFT's curvature along a direction that the optimiser's model gave, so its size is roughly a lower limit. Stiff vibrations are the harmonic ones above 1300 cm⁻¹, of the atoms around the reacting bonds alone. A slab's gap and edges are those of the whole thin slab at its k-points, surface states and underside included, so they aren't the material's own. Those points omit Γ, so they can overstate even the slab's gap, and serve only to compare states. Where a molecule has no bound empty level, its LUMO is a state of its box. The dipole is the whole cell's, and is positive where its positive end is on top. Bader's charges are from VASP's smooth valence density, in basins that critic2 found, and in tests lay up to 0.23 e from those of our DFT code (about 6% of Si's, and 10% of H's). ", "in_order": [{"state": "the surface before the step", "is": "a minimum", "stiff_vibrations_per_cm": [2136, 2199, 3039], "bonded_neighbours_Å": {"C8": "Si9 1.73, Si6 1.82, Si26 1.84", "Si9": "C8 1.73, C11 1.83, C23 1.83"}, "bader_charges_e": {"C8": -2.62, "Si9": 2.57}, "gap_eV": {"r²SCAN+rVV10": 2.01, "HSE06-D3(BJ)": 2.69}, "band_edges_from_the_vacuum_eV": {"r²SCAN+rVV10": {"highest_filled": -5.06, "lowest_empty": -3.04}, "HSE06-D3(BJ)": {"highest_filled": -5.43, "lowest_empty": -2.74}}, "dipole_e_Å": -0.06}, {"state": "the arriving gas", "is": "a molecule of GeH₄", "lengths_Å": {"Ge111–H112": 1.52}, "stiff_vibrations_per_cm": [2158, 2172, 2174, 2178], "bonded_neighbours_Å": {"Ge111": "H112 1.52, H113 1.52, H114 1.52, H115 1.52", "H112": "Ge111 1.52"}, "bader_charges_e": {"Ge111": 1.25, "H112": -0.31}, "homo_lumo_gap_eV": {"r²SCAN+rVV10": 8.41, "HSE06-D3(BJ)": 8.65}}, {"state": "the path's start", "is": "a minimum", "energy_eV": -0.42, "lengths_Å": {"Ge111–C8": 3.76, "H112–Si9": 1.91, "Ge111–H112": 1.57}, "stiff_vibrations_per_cm": [1906, 2107, 2155, 2180, 2196, 2211, 3045], "bonded_neighbours_Å": {"C8": "Si9 1.74, Si6 1.81, Si26 1.83", "Si9": "C8 1.74, C11 1.84, C23 1.84", "Ge111": "H114 1.52, H113 1.52, H115 1.52, H112 1.57", "H112": "Ge111 1.57"}, "bader_charges_e": {"C8": -2.65, "Si9": 2.62, "Ge111": 1.28, "H112": -0.42, "sum over the atoms from the gas": 0.03}, "gap_eV": {"r²SCAN+rVV10": 1.96, "HSE06-D3(BJ)": 2.61}, "dipole_e_Å": 0.28}, {"state": "the saddle", "is": "a saddle", "energy_eV": -0.15, "lengths_Å": {"Ge111–C8": 2.76, "H112–Si9": 1.66, "Ge111–H112": 1.74}, "angles_deg": {"H112–Ge111–C8": 66, "Ge111–H112–Si9": 110}, "imaginary_wavenumber_per_cm": 203, "stiff_vibrations_per_cm": [1532, 2047, 2089, 2164, 2173, 2210, 3041], "bonded_neighbours_Å": {"C8": "Si9 1.77, Si6 1.82, Si26 1.84", "Si9": "H112 1.66, C8 1.77, C23 1.85, C11 1.85, Ge111 2.79", "Ge111": "H113 1.51, H114 1.51, H115 1.55, H112 1.74, Si9 2.79", "H112": "Si9 1.66, Ge111 1.74"}, "bader_charges_e": {"C8": -2.62, "Si9": 2.72, "Ge111": 1.33, "H112": -0.57, "sum over the atoms from the gas": -0.09}, "gap_eV": {"r²SCAN+rVV10": 2.05, "HSE06-D3(BJ)": 2.67}, "dipole_e_Å": 0.19}, {"state": "the path's end", "is": "a minimum", "energy_eV": -2.54, "lengths_Å": {"Ge111–C8": 2.01, "H112–Si9": 1.49, "Ge111–H112": 3.13}, "stiff_vibrations_per_cm": [2099, 2110, 2149, 2176, 2181, 2248, 3034], "bonded_neighbours_Å": {"C8": "Si6 1.88, Si9 1.88, Si26 1.91, Ge111 2.01", "Si9": "H112 1.49, C23 1.87, C11 1.87, C8 1.88", "Ge111": "H114 1.52, H115 1.53, H113 1.53, C8 2.01", "H112": "Si9 1.49"}, "bader_charges_e": {"C8": -2.42, "Si9": 2.73, "Ge111": 1.32, "H112": -0.66, "sum over the atoms from the gas": -0.3}, "gap_eV": {"r²SCAN+rVV10": 3.94, "HSE06-D3(BJ)": 4.54}, "dipole_e_Å": -0.05}]}, "structures": {"about": "Positions in Å of the reacting groups and the atoms that hold them, with the vacuum along +z. The slab is periodic in its plane, so two bonded atoms may be printed a cell apart. The minima and saddles are r²SCAN+rVV10's.", "the path's start": "Si6 6.23 2.58 13.33; C8 6.21 4.39 13.33; Si9 4.63 5.09 13.13; C11 4.46 6.92 13.30; C23 3.53 4.39 11.82; Si26 7.10 5.03 11.86; Ge111 3.83 4.62 16.23; H112 3.64 4.54 14.67; H113 4.41 3.28 16.64; H114 4.75 5.79 16.49; H115 2.42 4.84 16.77", "the saddle": "Si6 6.23 2.57 13.32; C8 6.21 4.40 13.34; Si9 4.57 5.06 13.20; C11 4.46 6.91 13.31; C23 3.53 4.40 11.82; Si26 7.11 5.03 11.86; Ge111 5.20 4.68 15.89; H112 3.97 4.56 14.66; H113 6.21 3.58 16.16; H114 5.64 6.12 15.96; H115 4.02 4.46 16.87", "the path's end": "Si6 6.20 2.51 13.33; C8 6.19 4.39 13.42; Si9 4.43 5.05 13.33; C11 4.45 6.92 13.31; C23 3.56 4.41 11.80; Si26 7.11 5.04 11.88; Ge111 6.71 4.69 15.34; H112 3.68 4.58 14.53; H113 7.14 3.33 15.91; H114 7.79 5.69 15.67; H115 5.42 5.12 16.06"}, "run_times": ["relaxations with the learned potential PET-MAD and D3(BJ) (110 atoms): 46 s on 8 vCPUs (AMD EPYC).", "search for the step's paths with the learned potential PET-MAD and D3(BJ) (115 atoms): 1,558 s on 16 vCPUs (AMD EPYC).", "search for the lowest product with the learned potential PET-MAD and D3(BJ) (115 atoms): 192 s on 16 vCPUs (Intel Xeon).", "single points of a molecule or a capped cluster in HSE06-D3(BJ), ωB97M-V, r²SCAN+rVV10, in a triple-zeta basis, in PySCF, 4 runs (37 to 42 atoms): 552 to 668 s each on 16 vCPUs (AMD EPYC, Intel Xeon).", "single points of a molecule or a capped cluster in HSE06-D3(BJ), ωB97M-V, r²SCAN+rVV10, in a triple-zeta basis, in PySCF (5 atoms): 30 s on 8 vCPUs (AMD EPYC)."]}